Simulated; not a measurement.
{"formula": "KNa2YSi6O15", "space_group": "Imma", "property": "point defect", "of": {"defect": "F on O's site", "site": ["O", "16j", 0.1906, 0.0862, 0.0847]}, "method": {"name": "HSE06 supercell at one k-point, with the atoms held where r²SCAN left them after a search in PBEsol, and corrected for its size", "program": "VASP 6.6.1, with our DFT code for the band gap and the permittivities, and pydefect 0.10.1 for the correction"}, "notes": ["Only the nearest neighbours are listed, so longer bonds may be left out.", "The remaining notes are on the crystal's structure and ground state.", "The gap in r²SCAN is typically 20 to 30% too narrow, by our tests."], "caution": "Some of these results are doubtful; see the notes after them.", "structure": {"cell": {"a": 8.567, "b": 14.973, "c": 10.611}, "sites": [["K", "4e", 0, 0.25, 0.1803], ["Na", "8g", 0.25, 0.508, 0.25], ["Y", "4a", 0, 0, 0], ["Si", "8h", 0, 0.15, 0.7154], ["Si", "16j", 0.1722, 0.1456, 0.4686], ["O", "4e", 0, 0.25, 0.7749], ["O", "8h", 0, 0.0724, 0.8163], ["O", "8h", 0, 0.1202, 0.408], ["O", "8i", 0.2043, 0.25, 0.429], ["O", "16j", 0.1526, 0.1391, 0.6218], ["O", "16j", 0.1906, 0.0862, 0.0847]], "relaxed_in": "r²SCAN", "starting_structure": "a calculated one from the Materials Project"}, "values": {"host_band_gap_eV": 6.71, "stable_charges": [1, -1], "transition_levels": [{"charges": "+1/-1", "above_valence_band_eV": 5.3, "below_conduction_band_eV": 1.41}]}, "ground_state": {"method": "r²SCAN", "program": "our DFT code", "energy_above_hull_meV_per_atom": 0, "magnetic_order": "none"}, "notes_on_the_results": {"notes": ["Charges from +1 to −1 were calculated, in a supercell of 100 atoms whose images lie 10.1 Å apart. There, at one mean-value k-point, away from Γ, VASP relaxed 13 defect structures with PBEsol, and then, with r²SCAN, the best at each charge that the defect held. A relaxation stops, often at its first step in the second functional, once it is predicted to gain under 4 meV more in the first or 8 meV in the second, and that gain is counted. One that runs out of steps may have up to 50 meV left. The size correction (after Kumagai and Oba) uses a static permittivity of 5.8 to 7.6 by axis. Of three sites it is on the one that is lowest at a charge of +1, by 1.20 and 1.21 eV in PBEsol. Its other charges were started only there, and on another site its levels may differ. Of the six sites that O has, only three were calculated.", "VASP then ran HSE06 on three of the defect's structures and on the perfect cell, with the atoms held. Those are the states that were stable in r²SCAN or might become so, and the hybrid hasn't tested any other charge. The valence-band top is the perfect cell's highest level, moved by r²SCAN's step from its k-point to the true top, and the gap of 6.7 eV is HSE06's by our DFT code.", "As the Fermi level rises through the gap, the defect's charge goes from +1 to −1. (+1/−1) lies 5.30 eV above the valence-band top and 1.41 eV below the conduction-band bottom. It takes more than one electron at once (negative U), and there the charge 0 lies 0.61 eV higher.", "Counting from the valence-band top, the study from r²SCAN's energies, in the same gap, has (+1/−1) at 5.26 eV.", "At a charge of +1, it has 1 Si at 1.63 Å and 1 Na at 2.43 Å, where O had 1 Si at 1.58 Å, 1 Y at 2.27 Å and 1 Na at 2.31 Å (of which 1 Y is now 2.57 Å away). At a charge of −1, it has 1 Na at 2.22 Å, 1 Y at 2.23 Å, 1 K at 2.55 Å and 3 O at 2.62 to 2.68 Å, where O had 1 Si at 1.58 Å, 1 Y at 2.27 Å and 1 Na at 2.31 Å (of which 1 Si is now 2.83 Å away), and lies 1.4 Å off the site.", "HSE06 often makes so wide a gap too narrow, by a few tenths of an eV or, in the widest, by over 2 eV, so levels may lie further from one edge or both than is given, and one just inside the true gap may be missed."], "on_the_method": {"known_error": "Twenty donors' levels were 0.13 eV from measured ones on average, but the eight deeper than 0.1 eV were 0.3 off and the worst 1.2."}}, "run_times": {"this_property": ["Our DFT code, r²SCAN single point (50 atoms, 16 k-points): 23 s on 4 vCPUs (AMD EPYC).", "Our DFT code, HSE06 single point with band energies (50 atoms, 16 k-points, bands at 2 k-points): 3.1 min on 32 vCPUs (AMD EPYC).", "Our DFT code, r²SCAN single point with band energies (50 atoms, 36 k-points, bands at 4 k-points): 26 s on 16 vCPUs (AMD EPYC).", "Our DFT code, r²SCAN DFPT Γ-point phonons, permittivity and Born charges with their ground state (50 atoms, 16 k-points, further k-points of its own for the field's response): 2.2 min on 16 vCPUs (AMD EPYC).", "pydefect, finite-size charge corrections, 14 runs: 3 to 4 s each on 4 vCPUs (AMD EPYC), summing to 45 s.", "Its runs, timed or not, include those on the perfect crystal, and the semilocal search for the defect's structures."]}}